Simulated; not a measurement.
{"formula": "Y2MgZn3Ga4", "space_group": "P-4m2", "property": "Bader charges", "method": {"name": "r²SCAN, with Bader's analysis of the density", "program": "our DFT code", "known_error": "In our tests on over 100 crystals, our DFT code's and VASP's mean charges of an element differed by 0.01 e in the median, and by about 0.3 e at most, in perchlorates, where our DFT code's match a calculation with all the electrons."}, "notes": ["Sites are numbered by element in the order of the structure's list, and are given only where an element's atoms differ by 0.05 e or more.", "A Bader charge is not an oxidation state: in a salt it's usually smaller, and in an alloy it also counts how the atoms share the space.", "Our own script averages the atoms' charges, and gives any maximum of the density on a bond between two like atoms of a non-metal or metalloid to those atoms.", "Electrons between the atoms, as in an electride, count as an atom's unless the density has a maximum there."], "structure": {"cell": {"a": 4.114, "c": 11.012}, "sites": [["Y", "2g", 0, 0.5, 0.2596], ["Mg", "1a", 0, 0, 0], ["Zn", "1b", 0.5, 0.5, 0], ["Zn", "2g", 0, 0.5, 0.6359], ["Ga", "1c", 0.5, 0.5, 0.5], ["Ga", "1d", 0, 0, 0.5], ["Ga", "2g", 0, 0.5, 0.8525]], "relaxed_in": "r²SCAN", "starting_structure": "a calculated one from the Alexandria database"}, "values": {"mean_charges_e": {"Y": 1.65, "Mg": 1.53, "Zn": -0.48, "Ga": -0.84}, "charges_of_unlike_sites_e": {"Ga1": -0.32, "Ga2": -0.33, "Ga3": -1.36}, "mean_basin_volumes_Å3": {"Y": 17.1, "Mg": 6.2, "Zn": 18.5, "Ga": 22.7}}, "ground_state": {"method": "r²SCAN", "program": "our DFT code", "energy_above_hull_meV_per_atom": 48, "magnetic_order": "none"}, "run_times": {"this_property": ["Our DFT code, r²SCAN single point with Bader charges (10 atoms, 432 k-points): 35 s on 4 vCPUs (AMD EPYC)."]}}